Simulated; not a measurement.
{"formula": "SrEuSi", "space_group": "Pnma", "property": "electric field gradients and quadrupole couplings", "method": {"name": "r²SCAN", "program": "dft", "known_error": "In our tests on 74 crystals, none a known magnet or with a U, 83 quadrupole couplings lay typically 10% from the measured ones, but small ones can be far off, and in four salts with nearly degenerate d orbitals Fe's Mössbauer splittings were mostly 1.6 to 3 times too large."}, "notes": ["The gradients are for atoms at rest. Vzz is the tensor's principal value of largest size. A coupling is the size of eQVzz/h, for the isotope's tabulated quadrupole moment Q (Stone, IAEA, INDC(NDS)-0833, 2021).", "Spin–orbit coupling is left out, which can move the gradients at and beside Eu. In our tests it moved some heavy elements' by next to nothing, and Bi's in Bi₂Se₃ by over half.", "We haven't compared a gradient at Eu with measurement, so the known error doesn't cover it.", "The gradients are those of the magnetic state, whose order, uneven filling of the orbitals or slight distortion can give a site a gradient or an asymmetry that the structure's symmetry forbids. Where it makes a site's atoms differ, the largest is given. An NQR line leaves out the hyperfine field of that order, which would split it.", "The remaining notes are on the crystal's structure and ground state.", "r²SCAN puts Eu's filled 4f levels too high, which narrows the gap of a compound of divalent Eu or closes it, and its volume can be 5% too small.", "r²SCAN can choose the wrong magnetic order, or give one to a crystal that really has none."], "caution": "The crystal's structure or ground state is in some doubt; see the notes after the results.", "structure": {"cell": {"a": 8.105, "b": 4.984, "c": 9.356}, "sites": [["Sr", "4c", 0.0236, 0.25, 0.1761], ["Eu", "4c", 0.1453, 0.25, 0.5751], ["Si", "4c", 0.261, 0.25, 0.8916]], "relaxed_in": "r²SCAN", "starting_structure": "a calculated one from the Alexandria database"}, "values": {"sites": {"Sr": {"Vzz_1e21_V_per_m2": 2.92, "asymmetry": 0.55, "isotope": "87Sr", "quadrupole_coupling_size_MHz": 21.5, "highest_NQR_line_MHz": 3.49}, "Eu": {"Vzz_1e21_V_per_m2": 5.39, "asymmetry": 0.27, "Vzz_axis": "along a (towards a neighbouring Si)", "isotope": "151Eu", "quadrupole_coupling_size_MHz": 118, "highest_NQR_line_MHz": 34.8}, "Si": {"Vzz_1e21_V_per_m2": 0.65, "asymmetry": 0.02}}}, "ground_state": {"method": "r²SCAN", "program": "dft", "energy_above_hull_meV_per_atom": 0, "magnetic_order": "antiferromagnetic"}, "notes_on_the_results": {"notes": ["The remaining notes are on the crystal's structure and ground state.", "In r²SCAN, a gap as narrow as this crystal's is often half the real one, or less."]}, "run_times": {"this_property": ["r²SCAN single point with electric field gradients, 2 runs (12 atoms, spin-polarised): 28 s (240 k-points) and 2.1 min (540 k-points) on 16 vCPUs."]}}